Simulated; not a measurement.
{"formula": "InSnSe", "space_group": "P-3m1", "property": "plasma frequency and Fermi velocity", "method": {"name": "r²SCAN+rVV10", "program": "The DFT code and BoltzTraP2 26.3.1", "known_error": "In our tests on 28 metals, its plasma frequencies missed the measured ones by 13% in the median and were mostly too high, most of all in the magnets Fe and FeSn, at 1.7 and 2.6 times the measured."}, "notes": ["BoltzTraP2 interpolated the bands from 14417 irreducible k-points. The sums over the Fermi surface are at 300 K, without spin–orbit coupling. The plasma frequency is Drude's, unscreened. All electrons are taken to have one mean free path λ, which isn't calculated. Correlations that make electrons heavier are left out."], "caution": "Some of these results are doubtful; see the notes after them.", "structure": {"cell": {"a": 4.276, "c": 11.943}, "sites": [["In", "2d", "1/3", "2/3", 0.2177], ["Sn", "2d", "1/3", "2/3", 0.4517], ["Se", "2d", "1/3", "2/3", 0.8747]], "relaxed_in": "r²SCAN+rVV10", "starting_structure": "a calculated one from the Alexandria database"}, "values": {"plasma_frequency_eV": 1.13, "rms_fermi_velocity_1e5_m_per_s": 4.7, "resistivity_times_mean_free_path_1e-16_ohm_m2": 202, "lowest_plasma_frequency_eV": 1.05, "highest_plasma_frequency_eV": 1.17, "resistivity_times_mean_free_path_along_best_axis_1e-16_ohm_m2": 176, "resistivity_times_mean_free_path_along_worst_axis_1e-16_ohm_m2": 285}, "ground_state": {"method": "r²SCAN+rVV10", "program": "dft", "energy_above_hull_meV_per_atom": 86, "magnetic_order": "none"}, "notes_on_the_results": {"notes": ["The plasma frequency is 1.17 eV in the ab plane and 1.05 along c, with a root mean square of 1.13. On their own k-mesh, these sums have 0.070 states per eV and atom at the Fermi level.", "The resistivity times λ is 176 × 10⁻¹⁶ Ω m² in the ab plane and 285 along c, with a harmonic mean of 202.", "In this method it has few carriers, whose number rests on a slight overlap of the bands, so these figures are only rough."]}, "run_times": {"this_property": ["r²SCAN+rVV10 single point with band energies (6 atoms, 243 k-points, bands at 58 k-points): 16 s on 4 vCPUs (AMD EPYC).", "r²SCAN+rVV10 single point with band energies, 17 runs (6 atoms, 243 k-points): from 8 s (bands at 320 k-points) to 64 s (bands at 2,884 k-points) on 16 vCPUs, summing to 8.1 min.", "BoltzTraP2, band interpolation and Boltzmann transport, 5 runs (6 atoms, 3 bands): from 4 s (58 irreducible k-points) to 41 s (2,189 irreducible k-points) on 4 vCPUs (AMD EPYC), summing to 61 s.", "BoltzTraP2, band interpolation and Boltzmann transport, 2 runs (6 atoms, 3 bands): 3.0 min (6,341 irreducible k-points) and 17 min (14,417 irreducible k-points) on 32 vCPUs (AMD EPYC).", "Together these used 13 vCPU-hours."]}}